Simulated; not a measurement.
{"material": "A free film of wurtzite (P6₃mc) GaN with (10-10) faces, 6 layers of cations thick, in a 2×1 cell, at its crystal's own lattice, with 1 × (H2O taken up) on each face of the cell", "series": ["A free film of a compound in the phase wurtzite (P6₃mc) with (10-10) faces, 6 layers of cations thick, in a 2×1 cell, at its crystal's own lattice, with 1 × (H2O taken up) on each face of the cell. What changes is the compound.", "A free film of wurtzite (P6₃mc) GaN with (10-10) faces, 6 layers of cations thick, in a 2×1 cell, at its crystal's own lattice, with n × (H2O taken up) on each face of the cell. What changes is the number n.", "A free film of wurtzite (P6₃mc) GaN with (10-10) faces, 6 layers of cations thick, in a 2×1 cell, at its crystal's own lattice, with both faces ended alike. What changes is the ending."], "method": "Plane-wave PAW DFT in VASP 6.6.1, with static nuclei and a 600 eV cutoff, on a neutral periodic film of Ga24N24H4O2 with 14 Å of vacuum and a dipole correction. It was cut from the crystal's r²SCAN+rVV10 structure (indexed on a cell of 3.185, 3.185 and 5.188 Å at 90.0°, 90.0° and 120.0°), with a face of 6.369 × 5.188 Å at 90.0°. Energies are on a 3×2 k-mesh that is shifted off Γ. Levels are on a 3×4 one with Γ, which can miss a band's edge, and so are HSE06's energies, as differences from r²SCAN+rVV10's. One-shot HSE06 is HSE06's energy and levels on r²SCAN+rVV10's orbitals, without self-consistency. There is no vibrational energy, substrate or electrode. The learned potential PET-MAD, with an electrostatic term of ours, relaxed 620 arrangements of a face on 2 cuts of the crystal, with the inside held, and then 64 whole films. It also relaxed 1 start made from the forms that like films take at another thickness or strain, in a smaller cell or in a like compound. With steps from PET-MAD, r²SCAN+rVV10 relaxed 3 structures, and this is the lowest that keeps the phase. The others ended +0.08 and +0.12 eV from it. No larger cell was searched, and no other phase unless this film or a like one fell into it. Its cations were cut only as they can be in the face's smallest cell. Every atom was free, with no symmetry. The other functionals' values are single points on that structure and on its crystal's. By our own marks, a film keeps its phase if at most a twentieth of its middle layers' bonds break, as few are new, and as vectors they lie within 0.28 Å of the crystal's on average. A bond that moves by over 1.2 Å counts as broken.", "known_errors": ["r²SCAN+rVV10's adsorption energies of water, with no vibrations, against 10 heats measured on oxides' powders: 39% off on average (our mark is 25%), and 10 are too large in size; the changes between them are 59% off (mark 50%), and 26 of 33 go the right way. This missed our marks.", "r²SCAN+rVV10's adsorption energies of water and ammonia, with no vibrations, against 6 from thermal desorption off single faces of TiO2 and MgO: 24% off on average (our mark is 25%), and 5 are too large in size; the changes between them are 40% off (mark 50%), and 6 of 6 go the right way. This met our marks.", "r²SCAN+rVV10's surface energies with water, against 7 measured on powders: 62% off on average (our mark is 25%), and 0 are too large in size; the changes between them are 92% off (mark 50%), and 13 of 17 go the right way. This missed our marks.", "The crystals' ionisation energies in HSE06, one-shot or self-consistent, against 9 from photoemission on oxides and GaN: 7% off on average (our mark is 10%), and 3 are too large in size; the changes between them are 71% off (mark 50%), and 24 of 27 go the right way. This missed our marks.", "A search with twice the effort, from another seed, found a lower form, by over 0.02 J/m², in 3 of 34 films with an ending or moved ions that keep their phase. The largest gain was 0.09 J/m², or 8% of their mean surface energy.", "The records give the forms so found, but a film with no such start may have missed as much.", "With hydrogen on the faces, the levels depend on which of several nearly tied arrangements is lowest. In 33 of our first 94 watered films with several forms, those within 0.1 eV of each other differed by over 0.5 eV in the vacuum's step, and by up to 1.9 eV, or 30% of an ionisation energy.", "In PBEsol, Quantum ESPRESSO's energies for each area differ from VASP's by 1.1% on average, in 82 of our bare films.", "On average over the 22 of our bare GaN films that had both, one-shot HSE06 differs from self-consistent HSE06 by 0.2% in the energy for each area, +0.15 eV (+2.4%) in the ionisation energy and -0.00 eV (-0.1%) in the gap."], "thickness_at_the_crystal's_density_nm": 1.65, "r²SCAN+rVV10_phase": "Of the 48 bonds that its middle has as cut, it has broken 0, and it has made 0 new. As vectors they lie 0.03 Å from the crystal's. The coordination there is 4.0. So it keeps its phase.", "energies": {"about": "The film's energy over that of its crystal and the gases, for the area of its two faces, so it's their mean. The cell takes up 2 H2O, as free molecules at 0 K.", "surface_energy_J_per_m2": {"r²SCAN+rVV10": 0.785, "r²SCAN": 0.62, "PBEsol": 0.633, "LDA": 0.657, "one-shot HSE06": 0.651, "spread_as_percent_of_the_main_value": 21}, "the_compound's_usual_phase": "wurtzite (P6₃mc)", "the_film's_energy_over_that_phase's_crystal_and_the_gases_meV_per_cation": {"r²SCAN+rVV10": 134.9, "r²SCAN": 106.5, "PBEsol": 108.9, "LDA": 113.0, "one-shot HSE06": 111.9}, "coverage": "3.03 × (H2O taken up) per nm²", "energy_of_the_change_from_the_bare_film_eV": {"for": "each (H2O taken up)", "r²SCAN+rVV10": -2.703, "r²SCAN": -2.591, "PBEsol": -2.347, "LDA": -2.595, "one-shot HSE06": -2.352, "methods_agree_on_the_sign": "yes"}}, "r²SCAN+rVV10_stress": {"about": "The film's stress beyond its crystal's, as the mean of its two faces. It's positive where a face would shrink, and x is along the cell's first axis.", "surface_stress_N_per_m": {"xx": 2.9, "yy": 0.72, "xy": 0.0}}, "r²SCAN+rVV10_polarisation": {"cations'_mean_shift_against_the_anions_along_x_y_and_the_normal_A": {"in_the_crystal": [0.0, 0.64, 0.0], "in_the_film's_middle": [0.0, 0.641, 0.0]}, "about_that_shift": "The film's is the crystal's, plus the mean change in each middle cation's offset from the centre of the 5 anions that are its nearest in the unstrained crystal.", "that_shift_in_the_middle_along_the_crystal's_as_percent_of_it": 100}, "levels_eV": {"the_top's_vacuum_over_the_bottom's": {"r²SCAN+rVV10": 0.0, "r²SCAN": 0.0, "PBEsol": 0.0, "LDA": 0.0}, "about_the_edges": "Against the vacuum beside each face. The film's own edges are its last filled and first empty levels, wherever in the film they lie. The crystal's edges are those of the bulk, placed by the mean potential at the middle layers' cations, so they leave out surface states and confinement.", "the_film's_own_edges": {"r²SCAN+rVV10": {"top": {"ionisation_energy": 4.52, "electron_affinity": 2.46}, "bottom": {"ionisation_energy": 4.52, "electron_affinity": 2.46}, "gap": 2.06}, "one-shot HSE06": {"top": {"ionisation_energy": 5.1, "electron_affinity": 2.16}, "bottom": {"ionisation_energy": 5.1, "electron_affinity": 2.16}, "gap": 2.94}}, "the_crystal's_edges": {"r²SCAN+rVV10": {"top": {"ionisation_energy": 4.52, "electron_affinity": 2.24}, "bottom": {"ionisation_energy": 4.52, "electron_affinity": 2.24}, "gap": 2.28}, "one-shot HSE06": {"top": {"ionisation_energy": 5.07, "electron_affinity": 1.91}, "bottom": {"ionisation_energy": 5.07, "electron_affinity": 1.91}, "gap": 3.16}}, "change_in_the_crystal's_ionisation_energy_from_the_bare_film_as_the_faces'_mean": {"r²SCAN+rVV10": -1.53, "one-shot HSE06": -1.53, "methods_agree_on_the_sign": "yes"}}, "r²SCAN+rVV10_structure": {"about": "Coordinations are Hoppe's effective ones, with their weighted bond lengths. An anion's charge is Bader's, with its hydrogens'. A face's anions are those down to 1.2 Å under its outer layer of cations.", "space_group_within_0.05_A": "P2_1", "its_cut_leaves_two_like_faces": true, "the_crystal": {"coordination": 4.0, "bond_A": 1.949, "bader_charge_e": 1.62, "anions": ["4 N on 4 cations at 1.95 Å, -1.62 e"]}, "layers_of_cations_from_the_top": {"coordination": [3.9, 4.0, 4.0, 4.0, 4.0, 3.9], "bond_A": [1.943, 1.95, 1.948, 1.948, 1.95, 1.943], "bader_charge_e": [1.65, 1.62, 1.62, 1.62, 1.62, 1.65]}, "spacings_between_them_A": [2.759, 2.753, 2.755, 2.753, 2.759], "their_changes_from_the_crystal's_percent": [0.0, -0.2, -0.1, -0.2, 0.0], "each_face's_anions_and_any_foreign_ones_inside": {"top": ["1 N on 3 cations at 1.88 Å, -1.59 e", "2 N on 4 cations at 1.97 Å, -1.60 e", "1 NH2 on 2 cations at 2.10 Å, -0.52 e", "1 O on 3 cations at 1.92 Å, -1.32 e"], "bottom": ["1 N on 3 cations at 1.88 Å, -1.59 e", "2 N on 4 cations at 1.97 Å, -1.60 e", "1 NH2 on 2 cations at 2.10 Å, -0.52 e", "1 O on 3 cations at 1.92 Å, -1.32 e"]}, "cell_A": [[6.369, 0.0, 0.0], [0.0, 5.188, 0.0], [0.0, 0.0, 33.2]], "fractional_positions": {"H": "0.2740 0.5874 0.7894; 0.2696 0.2801 0.7777; 0.2306 0.7795 0.2224; 0.2261 0.0867 0.2106", "N": "0.2696 0.4616 0.7660; 0.0050 0.8762 0.7214; 0.7493 0.3781 0.7002; 0.2510 0.3680 0.6888; 0.7491 0.8798 0.6396; 0.2503 0.8749 0.6367; 0.9933 0.3770 0.6108; 0.5064 0.3776 0.6107; 0.5006 0.8781 0.5552; 0.9993 0.8777 0.5552; 0.2500 0.3784 0.5281; 0.7500 0.3773 0.5274; 0.7502 0.8772 0.4726; 0.2502 0.8783 0.4719; 0.5009 0.3776 0.4448; 0.9995 0.3779 0.4448; 0.9937 0.8773 0.3893; 0.5068 0.8767 0.3892; 0.2498 0.3745 0.3633; 0.7510 0.3795 0.3604; 0.2491 0.8676 0.3112; 0.7508 0.8776 0.2998; 0.4951 0.3759 0.2786; 0.2305 0.9611 0.2341", "Ga": "0.0248 0.5163 0.7211; 0.4797 0.5029 0.7205; 0.7597 0.9989 0.6963; 0.2397 0.9976 0.6922; 0.7498 0.5028 0.6408; 0.2500 0.5007 0.6354; 0.5020 0.0009 0.6108; 0.9973 0.9998 0.6107; 0.9974 0.5013 0.5554; 0.5026 0.5018 0.5553; 0.7499 0.0016 0.5277; 0.2501 0.0011 0.5276; 0.2501 0.5010 0.4724; 0.7503 0.5015 0.4723; 0.9976 0.0017 0.4447; 0.5028 0.0012 0.4447; 0.5028 0.4995 0.3893; 0.9981 0.5006 0.3892; 0.2501 0.0003 0.3646; 0.7504 0.0024 0.3592; 0.2604 0.4971 0.3078; 0.7404 0.4985 0.3038; 0.0205 0.0024 0.2795; 0.4753 0.0159 0.2789", "O": "0.4963 0.8677 0.7163; 0.0038 0.3672 0.2838"}}, "run_times": ["a crystal's r²SCAN+rVV10 relaxation in VASP, with steps from PET-MAD (4 atoms): 391 s on 8 vCPUs (AMD EPYC).", "a search of the faces with the learned potential PET-MAD, 7 runs (24 to 54 atoms): 91 to 303 s each on 16 vCPUs (AMD EPYC, Intel Xeon).", "a film's r²SCAN+rVV10 relaxation in VASP, with steps from PET-MAD, 2 runs (24 atoms): 318 to 389 s each on 16 vCPUs (AMD EPYC).", "a film's r²SCAN+rVV10 relaxation in VASP, with steps from PET-MAD, 3 runs (54 atoms): 949 to 1,763 s each on 32 vCPUs (AMD EPYC, Intel Xeon).", "relaxations with the learned potential PET-MAD, 5 runs (24 to 54 atoms): 16 to 109 s each on 8 vCPUs (AMD EPYC, Intel Xeon).", "a film's single points in VASP, in r²SCAN+rVV10, r²SCAN, PBEsol and the LDA, with Bader's charges by critic2 (54 atoms): 1,025 s on 32 vCPUs (Intel Xeon).", "a film's one-shot HSE06 single point in VASP, after one in r²SCAN+rVV10 (54 atoms): 1,774 s on 32 vCPUs (AMD EPYC).", "a crystal's single points in VASP, in r²SCAN+rVV10, r²SCAN, PBEsol and the LDA, with Bader's charges by critic2, 3 runs (4 to 8 atoms): 149 to 286 s each on 8 vCPUs (AMD EPYC).", "a crystal's one-shot HSE06 single point in VASP, after one in r²SCAN+rVV10 (8 atoms): 245 s on 16 vCPUs (Intel Xeon).", "a crystal's one-shot HSE06 single point in VASP, after one in r²SCAN+rVV10, 2 runs (4 atoms): 320 to 373 s each on 8 vCPUs (AMD EPYC).", "a film's single points in VASP, in r²SCAN+rVV10, r²SCAN, PBEsol and the LDA, with Bader's charges by critic2 (24 atoms): 377 s on 16 vCPUs (Intel Xeon).", "a film's one-shot HSE06 single point in VASP, after one in r²SCAN+rVV10 (24 atoms): 595 s on 16 vCPUs (Intel Xeon).", "a molecule's r²SCAN+rVV10 relaxation in VASP, and its single points in the other functionals (3 atoms): 457 s on 16 vCPUs (AMD EPYC)."]}